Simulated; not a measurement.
{"formula": "CaRuB4", "space_group": "Pbam", "property": "optical response and colour of a metal", "method": {"name": "r²SCAN", "program": "dft", "known_error": "In our tests on 21 metals, its reflectance near 633 nm missed the measured one by 4 percentage points in the median, but by 19 to 28 in copper, TiN and AuAl₂, and in an earlier test by 38 in VN."}, "notes": ["The spectrum is that of independent particles, without local fields or spin–orbit coupling. The free electrons' damping isn't calculated, but taken as 0.1 eV. The transitions between bands are smeared by 0.1 eV, and their lifetimes, which would smooth peaks and dips, are left out.", "A reflectance is a flat surface's at normal incidence, and the colour is that of its mirror reflection in daylight. They and ε are means over polarisations. The film is free-standing and has that mean ε, and the sunlight is AM1.5G. The sphere is far smaller than the wavelength, and a value for a range is a mean over photon energy.", "The lowest plasmon is taken as the first energy at which ε₁ rises through zero with an ε₂ under 2, or under 5 if that zero is sharp. The strongest peak of energy loss can lie far higher. Over 8 eV ε₁ often grazes zero, so the plasmon can be many eV wide, and another zero could have counted. Its energy hasn't been tested against measurement."], "values": {"unscreened_plasma_energy_of_free_electrons_eV": 2.86, "least_unscreened_plasma_energy_over_polarisations_eV": 1.73, "polarisation_of_plasmon_and_onset": "along c", "lowest_plasmon_eV": 19.27, "interband_onset_eV": null, "reflectance_percent": {"450 nm": 40, "550 nm": 43, "633 nm": 44, "650 nm": 44}, "permittivity_at_633_nm": {"ε1": 6.4, "ε2": 15}, "interband_ε2": {"0.5 eV": 11, "0.75 eV": 17, "1 eV": 14, "1.25 eV": 17, "1.5 eV": 22, "2 eV": 15, "3 eV": 13, "5 eV": 7.5}, "colour_CIELAB": {"L*": 71, "a*": 1, "b*": 3, "C*": 3}, "sunlight_absorbed_by_an_opaque_piece_percent": 54, "daylight_through_a_10_nm_film_percent": 31, "width_of_hyperbolic_range_eV": 0.1, "absorption_of_a_small_sphere_in_water_um2_per_um3": {"400 to 700 nm": 13, "700 to 1350 nm": 5.1}, "mean_interband_ε2_from_800_to_2500_nm": 16}, "structure": {"cell": {"a": 5.963, "b": 11.548, "c": 3.523}, "sites": [["Ca", "4g", 0.1285, 0.1506, 0], ["Ru", "4g", 0.1337, 0.4131, 0], ["B", "4h", 0.0249, 0.6914, 0.5], ["B", "4h", 0.1124, 0.5468, 0.5], ["B", "4h", 0.1364, 0.9691, 0.5], ["B", "4h", 0.2152, 0.8156, 0.5]], "relaxed_in": "r²SCAN", "starting_structure": "a calculated one from the Alexandria database"}, "ground_state": {"method": "r²SCAN", "program": "dft", "energy_above_hull_meV_per_atom": 27, "magnetic_order": "none"}, "notes_on_the_results": {"notes": ["The free electrons' plasma energy is 2.86 eV (2.4 along a, 1.7 along b and 4.0 along c). The plasmon is given for light polarised along c, where the crystal conducts best. That polarisation's ε₁ first rises through zero at 0.80 eV, but with an ε₂ of 7.5 that is too damped to count as a plasmon. The lowest zero that is sharp, or has little loss, is the plasmon at 19.27 eV.", "Up to 8 eV, the mean ε₂ of the transitions between bands has a local peak of 22 at 1.5 eV. For light polarised along c, the ε₂ of the transitions between bands is already over 1 at 0.3 eV, the lowest energy that is looked at, so no onset is given. A clear window, in which it stays under 1 just above the plasmon, is looked for only where the plasmon lies under 5 eV.", "At 633 nm, by axis, ε is 6.7 + 12i along a, 7.1 + 12i along b and 5.4 + 21i along c. Depending on the polarisation, it reflects 40% along a, 40% along b and 51% along c, a contrast of 11 points.", "The absorption of a small sphere of it in water has no strong, clear peak between 0.5 and 5 eV, but rises to 59 μm² per μm³ by 5 eV. The sphere's plasmon needs ε₁ near −3.5 and a small ε₂.", "From 0.61 eV to 0.71 eV the crystal is hyperbolic: ε₁ is negative for one polarisation and positive for another, and in both larger in size than ε₂. The loss matters least at 0.68 eV, where ε is 20 + 18i along a, 16 + 26i along b and −12 + 8.9i along c. Its lower end is set by the positive ε₁, and just beyond it ε is 15 + 15i along a. Its upper end is set by the negative ε₁, and just beyond it ε is −7.4 + 8.2i along c."]}, "run_times": {"this_property": ["r²SCAN single point with independent-particle optics (24 atoms, 240 k-points, 120-point k-mesh for the optics, 200 bands, k·p interpolation between the k-points): 44 s on 16 vCPUs (AMD EPYC)."]}}